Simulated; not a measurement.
{"formula": "ZrTi2Bi", "space_group": "Cmcm", "property": "Bader charges", "method": {"name": "r²SCAN, with Bader's analysis of the density", "program": "our DFT code", "known_error": "In our tests on over 100 crystals, our DFT code's and VASP's mean charges of an element differed by 0.01 e in the median, and by about 0.3 e at most, in perchlorates, where our DFT code's match a calculation with all the electrons."}, "notes": ["A Bader charge is not an oxidation state: in a salt it's usually smaller, and in an alloy it also counts how the atoms share the space.", "Our own script averages the atoms' charges, and gives any maximum of the density on a bond between two like atoms of a non-metal or metalloid to those atoms.", "Electrons between the atoms, as in an electride, count as an atom's unless the density has a maximum there.", "The values leave out spin–orbit coupling."], "caution": "The crystal's structure or ground state is in some doubt; see the notes after the results.", "values": {"mean_charges_e": {"Zr": 1.1, "Ti": 0.33, "Bi": -1.76}, "mean_basin_volumes_Å3": {"Zr": 18.6, "Ti": 16.2, "Bi": 32.5}}, "structure": {"cell": {"a": 3.985, "b": 20.875, "c": 4.02}, "sites": [["Zr", "4c", 0, 0.2007, 0.25], ["Ti", "4c", 0, 0.5511, 0.25], ["Ti", "4c", 0, 0.9495, 0.25], ["Bi", "4c", 0, 0.3453, 0.25]], "relaxed_in": "r²SCAN", "starting_structure": "a calculated one from the Alexandria database"}, "ground_state": {"method": "r²SCAN", "program": "our DFT code", "energy_above_hull_meV_per_atom": 0, "magnetic_order": "antiferromagnetic"}, "notes_on_the_results": {"notes": ["The remaining notes are on the crystal's structure and ground state.", "Only some starts reach its moments, and DFT often gives such a metal moments that the real one lacks, so this one's may not be real."]}, "run_times": {"this_property": ["Our DFT code, r²SCAN single point with Bader charges (16 atoms, 264 k-points, spin-polarised): 73 s on 16 vCPUs (AMD EPYC)."]}}